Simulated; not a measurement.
{"subject": "Diffusion of one Cl adatom on Co(10-10)", "series": ["Adatoms on Co(10-10), in which the adatom changes", "Cl adatoms on metals' hcp (10-10) faces, in which the substrate's metal changes"], "substrate": "The cell has Co₆₄ and one adatom, in 10.06 × 8.18 Å at 90°, and is 23.1 Å high. It was cut from the hcp crystal (a = 2.516 Å in RPBE, and r²SCAN+rVV10's c/a of 1.626), with close-packed rows along x, and its lowest 24 atoms are held. In RPBE the slab's moments of over 0.3 μB are all parallel. The clean slab was relaxed in each semilocal method, also from one random shake, which found nothing lower by over 0.02 eV. No other reconstruction was tried, whatever the real face does.", "method": {"RPBE": "Plane-wave PAW in the DFT code, with a cutoff of 420 eV (the middle of a smooth one), 3 × 4 k-points shifted off Γ, Gaussian smearing of 0.15 eV extrapolated to zero, and a dipole correction. Spin is collinear, with a free moment. Each site and saddle is converged to 0.03 eV/Å on DFT's own forces, and each saddle's DFT curvature along its path is negative or nearly zero, unless a doubt says otherwise. Forces had an SCF tolerance of 1e-6 eV an atom, which is looser than the default. Each energy had the default, and the program's search for lower electronic states. In a magnetic slab that search keeps the order of the slab's moments.", "r²SCAN+rVV10": "Converged in the same way at its own lattice constant (-2.1%), with a cutoff of 510 eV. Its points began at RPBE's, and it had no search of its own for other sites or paths.", "search": "The learned potential PET-OMat-S v1.0.0, corrected to this case's 19 RPBE points, proposed the structures. From 8 unlike places it found 2 sites and traced 2 paths between sites. Exchange with the surface's atoms isn't covered. Every energy here is DFT's, but which sites a saddle joins, and the stability of each point in other directions, rest on that corrected potential.", "left_out": "The energies have no zero-point or thermal part, and no spin–orbit coupling. The cell is neutral, and the surface has no defects but those named."}, "known_errors": ["Against 87 measured barriers on flat faces, mostly of metals, r²SCAN+rVV10's median error is 26% (0.08 eV), more often too high than too low, which misses our mark of 20%. Between cases that share an adatom or a substrate and differ by over 0.1 eV, it has the right order in 169 of 186 pairs, with a mean error of 47% of the mean difference. The measurements have errors too, and those of different laboratories sometimes differ severalfold. On the 67 that all three have, the median errors are 25% in r²SCAN+rVV10, 26% in PBEsol and 19% in RPBE.", "Against 26 measured adsorption energies of metal atoms, nearly all on metals, r²SCAN+rVV10's median error is 26% (0.53 eV; always guessing the measured median gives 15%), and it binds too strongly in 21. That misses our mark of 10%.", "A harder search from other starts, begun on another potential, was made for 24 random cases of this sort. It changed none of 31 barriers by over 0.03 eV, and 2 more had a value in only one of the searches. Rearranged structures are only met by chance, and it met one over 0.1 eV below the usual search's lowest in 1 of those cases. In one its lowest site was 1.6 eV (20%) higher.", "In 15 random cases on flat metals, two more layers with a finer k-mesh and more vacuum changed barriers by a mean of 0.01 eV (2% of their mean size) and at most 0.03 eV, and adsorption energies by a mean of 0.04 eV (1% or less of their mean size) and at most 0.14 eV. In 1 case the larger cell gave no barrier. In one more the two cells' lowest sites were unlike structures, 2.8 eV apart.", "In 11 random cases on flat metals, a wider cell changed barriers by a mean of 0.01 eV (3% of their mean size) and at most 0.07 eV, and adsorption energies by a mean of 0.04 eV (1% of their mean size) and at most 0.11 eV. In one more the two cells' lowest sites were unlike structures, 1.1 eV apart."], "meanings": "An adsorption energy is from the clean slab and the free atom, and is negative where the atom binds. A barrier for hopping is the highest saddle on the lowest route that was found from the adatom's lowest site to a copy of it, less that site's energy. A structure counts as rearranged, and not as a site, if an atom of the slab has left its place, or if the adatom lies over 2 Å below where it would touch the slab from above (by covalent radii).", "energies_eV": {"barrier for hopping, in the easiest direction": {"RPBE": 0.333, "r²SCAN+rVV10": 0.463}, "adsorption energy": {"RPBE": -3.349, "r²SCAN+rVV10": -3.974}}, "rates_per_second": {"about": "At 25, 100, 250 and 400 °C, for crossing one copy of that saddle from the site that its barrier counts from, by transition-state theory with no tunnelling or recrossing. Every method takes RPBE's prefactors, which treat the adatom alone, on a held slab, as a quantum harmonic oscillator. The prefactors haven't been checked against measurements, and an error of 0.1 eV in a barrier changes a rate 49-fold at 25 °C and 5.6-fold at 400 °C.", "hopping, in the easiest direction": {"prefactor": "3.8e12, 3.8e12, 3.8e12, 3.8e12 (from vibrations of 1.4, 4.0 and 7.2 THz at the site, and 1.3 and 8.5 THz across the saddle)", "RPBE": "8.8e6, 1.2e8, 2.3e9, 1.2e10", "r²SCAN+rVV10": "5.6e4, 2.1e6, 1.3e8, 1.3e9"}}, "routes_in_RPBE": {"barrier for hopping, in the easiest direction": "Routes of this height span the whole plane. On the corrected potential one of them has 1 move, of 2.5 Å, and advances by (-2.5, 0.0) Å."}, "sites_and_saddles_in_RPBE": {"lowest site": {"place": "a short bridge, on a row", "nearest_neighbours_A": "2 Co at 2.29", "height_over_the_clean_slab's_outermost_atom_A": 2.04, "most_displaced_atom_of_the_slab": "Co, by 0.14 Å", "adatom's_Bader_charge_e": -0.54, "adatom's_Hirshfeld_moment_muB_along_the_top_layer's": 0.11, "change_in_the_work_function_eV": 0.3, "atoms_around_the_adatom_A": "Cl 0.00 0.00 0.00; Co -1.28 0.00 -1.90; Co 1.28 0.00 -1.90; Co 0.00 2.06 -2.69; Co 0.00 -2.06 -2.69; Co 0.00 0.00 -4.06; Co -2.52 2.03 -2.67; Co 2.52 2.03 -2.67; Co -2.52 -2.04 -2.67; Co 2.52 -2.04 -2.67"}, "saddle of the hop": {"energy_over_the_lowest_site_eV": 0.333, "place": "the site atop an atom", "nearest_neighbours_A": "1 Co at 2.14", "height_over_the_clean_slab's_outermost_atom_A": 2.34, "most_displaced_atom_of_the_slab": "Co, by 0.19 Å", "adatom's_Bader_charge_e": -0.52, "adatom's_Hirshfeld_moment_muB_along_the_top_layer's": 0.16, "change_in_the_work_function_eV": 0.55, "adatom's_rough_share_of_the_motion_along_the_path": 0.98, "atoms_around_the_adatom_A": "Cl 0.00 0.00 0.00; Co 0.00 -0.06 -2.14; Co -2.52 -0.06 -2.33; Co 2.53 -0.06 -2.33; Co -1.26 1.98 -2.98; Co 1.26 1.98 -2.98; Co -1.26 -2.10 -2.98; Co 1.26 -2.10 -2.98"}, "other site 1": {"energy_over_the_lowest_site_eV": 0.305, "place": "a long bridge, in the trough", "nearest_neighbours_A": "1 Co at 2.48, 1 Co at 2.49, 1 Co at 2.52, 1 Co at 2.55", "height_over_the_clean_slab's_outermost_atom_A": 1.51, "most_displaced_atom_of_the_slab": "Co, by 0.05 Å", "adatom's_Bader_charge_e": -0.56, "adatom's_Hirshfeld_moment_muB_along_the_top_layer's": 0.12, "change_in_the_work_function_eV": 0.0, "atoms_around_the_adatom_A": "Cl 0.00 0.00 0.00; Co -1.30 -0.02 -2.12; Co 1.30 -0.02 -2.12; Co 0.00 2.05 -1.47; Co 0.00 -2.09 -1.47; Co -2.55 2.06 -1.52; Co 2.55 2.06 -1.52; Co -2.55 -2.10 -1.52; Co 2.55 -2.10 -1.52"}}, "clean_surface": {"work_function_eV": {"RPBE": 4.54, "r²SCAN+rVV10": 4.82}, "top_layer's_d_band_centre_from_the_Fermi_level_eV": {"RPBE": {"Co": -1.37}}, "largest_Hirshfeld_moment_of_an_atom_muB": {"RPBE": 1.88, "r²SCAN+rVV10": 1.96}}, "free_atom": {"moment_muB": {"RPBE": 1.0, "r²SCAN+rVV10": 1.0}}, "run_times": ["r²SCAN+rVV10 relaxation of a bulk metal in the DFT code (2 atoms): 14 s on 8 vCPUs (AMD EPYC).", "r²SCAN+rVV10 relaxation of a clean slab (64 atoms): 392 s on 16 vCPUs (AMD EPYC).", "RPBE relaxation of a bulk metal in the DFT code (2 atoms): 13 s on 8 vCPUs (AMD EPYC).", "RPBE relaxation of a clean slab, 2 runs (64 atoms): 38 to 169 s each on 16 vCPUs (AMD EPYC).", "search for sites and paths on the learned potential PET-OMat-S v1.0.0 (65 atoms): 75 s on 8 vCPUs (AMD EPYC).", "RPBE single points that steer the search in the DFT code, 5 runs (65 atoms): 10 to 15 s each on one H100.", "search for sites and paths on the learned potential PET-OMat-S v1.0.0, corrected to the DFT points so far, 3 runs (65 atoms): 73 to 128 s each on 8 vCPUs (AMD EPYC, Intel Xeon).", "RPBE points that settle a minimum, and its search for lower states, in the DFT code, 2 runs (65 atoms): 27 to 29 s each on one H100.", "RPBE points that settle a saddle, and its search for lower states, in the DFT code, 2 runs (65 atoms): 41 to 42 s each on one H100.", "RPBE single point of a clean slab, with the search for lower states, in the DFT code (64 atoms): 175 s on 16 vCPUs (AMD EPYC).", "RPBE states of a free atom in the DFT code (1 atoms): 31 s on 8 vCPUs (AMD EPYC).", "RPBE single points for the adatom's vibrations in the DFT code, 3 runs (65 atoms): 23 to 51 s each on one H100.", "r²SCAN+rVV10 single point of a clean slab, with the search for lower states, in the DFT code (64 atoms): 408 s on 16 vCPUs (AMD EPYC).", "r²SCAN+rVV10 states of a free atom in the DFT code (1 atoms): 708 s on 8 vCPUs (Intel Xeon).", "r²SCAN+rVV10 points that settle a minimum, and its search for lower states, in the DFT code (65 atoms): 40 s on one H100.", "r²SCAN+rVV10 points that settle a saddle, and its search for lower states, in the DFT code, 2 runs (65 atoms): 44 to 60 s each on one H100."]}